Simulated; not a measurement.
{"fragment": "CHCHCHCHCC", "formula": "C6H4", "face": "Cu(111)", "about": "Part of a network of reactions for the thermal atomic layer deposition of Cu on itself. The slab was cut from the crystal at rev-vdW-DF2's lattice (a = 3.608 Å), and is 6.2 Å thick, with its lowest 50% of atoms held. In rev-vdW-DF2's tests of this slab with Cl, CO and an adatom, a finer k-mesh than the energies' moved an energy of adsorption by up to 0.02 eV (1.4%), a wider cell (where the site was the same) by 0.03 eV (2.2%), and more held layers by 0.04 eV (3.0%), where the percentages are of those energies' mean size.", "method": "Plane-wave PAW DFT. rev-vdW-DF2 made the structures and vibrations, from starts that learned potentials proposed, and r²SCAN+rVV10, optB88-vdW and RPBE are single points on those structures. optB88-vdW is close kin to rev-vdW-DF2, so their agreement shows little, and RPBE has no dispersion, so it binds large fragments too weakly. A star marks what is adsorbed. Each fragment is alone in its cell on a clean face, where a film that grows is crowded and rough. Energies are electronic, with no zero-point energy unless they say so. The slab is Cu64, with its lowest 32 atoms held, in a cell of 0.90 nm² by 25 Å, with a dipole correction. Its k-mesh is 2×2 shifted for structures and 4×4 shifted for energies, which are extrapolated from a Gaussian smearing of 0.2 eV. Each energy had a search for lower electronic states. rev-vdW-DF2's also tested for a magnet, and the other methods have spin only where it found one. Free molecules and solids were relaxed in rev-vdW-DF2 too, in cells and meshes of their own, and each method has one cutoff for them and the slab. Atoms count as bonded within 1.22 times the sum of their covalent radii plus 0.1 Å, and hollows of different stacking aren't told apart. Wavenumbers are with the slab held still, so by the reduced mass the stretch of a bond to one of its atoms is too low, by up to about half where that atom is much the lighter.", "search": "The learned potential PET-MAD relaxed 112 starts, which were made by docking it at random sites. It then tried 96 changes to the lowest. Another learned potential relaxed 144 more starts. DFT relaxed 5 of the proposed structures.", "known_errors": ["Against 9 binding energies of H, O and small molecules on Ru, Rh and Ir, derived from measurements, the mean absolute error was 0.33 eV (29% of the mean size) in rev-vdW-DF2, 0.49 (43%) in r²SCAN+rVV10, 0.33 (29%) in optB88-vdW and 0.29 (25%) in RPBE. In rev-vdW-DF2, all of them were too strong. RPBE's error is mostly that of NH₃ and two alkanes, which it binds too weakly or not at all. In rev-vdW-DF2, 7 differences between them of over 0.2 eV (0.61 on average) were 25% off, and 100% had the right sign. So rev-vdW-DF2 missed our pass mark (0.2 eV and 25%, with differences under 50% off and 85% right in sign). Trends between faces are barely tested. No measured case had a halogen, a precursor or a large ligand, or was on Mo or a compound.", "A random 75 early fragments were searched again, about three times as hard and from another seed. In rev-vdW-DF2 that found a state over 0.1 eV lower (3% of a mean formation energy) in 6 of them, by at most 0.8 eV. The larger ones among them had had about 50 to 65 starts on PET-MAD, where later ones have 112."], "first_starts_that_became_something_else_on_PET-MAD": {"cyclo[CCCHCHCHCH]*": 6, "cyclo[C(C)CHCHCHCH]*": 3, "cyclo[CH(CC)CHCHCH]*": 1}, "formation_energy_eV": {"reaction": "6 CH4(g) → CHCHCHCHCC* + 10 H2(g)", "rev-vdW-DF2": 9.09, "r²SCAN+rVV10": 9.64, "optB88-vdW": 9.02, "RPBE": 10.84, "range": "1.82 eV, 19% of their mean size (0.62 eV without RPBE)", "signs": "agree"}, "in_rev-vdW-DF2": {"bonded": "C to 3 Cu (×2)", "bonds_to_the_slab_Å": {"C1–Cu(s)": [2.0, 2.01, 2.05], "C9–Cu(s)": [2.0, 2.11, 2.17]}, "own_bonds_Å": {"C1–C2": 1.27, "C2–C3": 1.39, "C3–C5": 1.38, "C5–C7": 1.43, "C7–C9": 1.4}, "bader_charge_e": -0.93, "bader_charges_e": {"C1": -0.32, "C2": -0.34, "C3": 0.05, "C5": 0.0, "C7": -0.03, "C9": -0.41}, "work_function_eV": {"clean": 5.02, "with_it": 4.36}, "d_band_centre_of_the_bonded_atoms_when_clean_eV": -2.44, "largest_move_of_a_slab_atom_Å": 0.16, "wavenumbers_cm-1": "68 136 161 189 208 229 269 317 356 384 474 547 669 751 819 875 903 919 1027 1195 1198 1288 1374 1407 1496 1861 2676 3016 3025 3062", "poses_and_their_eV_above_it_on_the_structures_mesh": [["C to 3 Cu (×2)", 0.0], ["C to 3 Cu; C to 2 Cu (×2); C to 1 Cu (×3)", 0.17], ["C to 3 Cu; C to 1 Cu (×3); C to 2 Cu", 0.17], ["C to 3 Cu (×2); C to 2 Cu; C to 1 Cu (×3)", 0.22]], "structure_Å": "C1 0.00 0.00 1.41; C2 -0.83 -0.25 2.33; C3 -1.63 -0.58 3.42; H4 -1.08 -0.90 4.31; C5 -3.01 -0.64 3.48; H6 -3.43 -1.10 4.38; C7 -3.96 -0.23 2.49; H8 -4.95 -0.68 2.56; C9 -3.73 0.76 1.52; H10 -2.79 1.31 1.81; Cu(s) -1.23 -0.80 -0.02; Cu(s) 1.35 -0.73 0.12; Cu(s) 0.14 1.50 0.07; Cu(s) -2.46 1.53 -0.06; Cu(s) -3.76 -0.77 0.06; Cu(s) -5.01 1.48 0.16"}, "run_times": ["a search for a fragment's poses with the learned potential PET-MAD (74 atoms): 643 s on 16 vCPUs (AMD EPYC).", "relaxations with a learned potential, and not DFT (74 atoms): 15 s on one shared H100.", "rev-vdW-DF2 relaxation of a slab, 6 runs (64 to 74 atoms): 33 to 193 s each on 16 vCPUs (AMD EPYC, Intel Xeon).", "rev-vdW-DF2 single point on a slab, with a search for lower electronic states, 3 runs (64 to 74 atoms): 22 to 524 s each on 16 vCPUs (AMD EPYC, Intel Xeon).", "r²SCAN+rVV10 single point on a slab, with a search for lower electronic states, 2 runs (64 to 74 atoms): 210 to 610 s each on 16 vCPUs (AMD EPYC, Intel Xeon).", "optB88-vdW single point on a slab, with a search for lower electronic states, 2 runs (64 to 74 atoms): 64 to 73 s each on 16 vCPUs (AMD EPYC, Intel Xeon).", "RPBE single point on a slab, with a search for lower electronic states, 2 runs (64 to 74 atoms): 50 to 84 s each on 16 vCPUs (AMD EPYC, Intel Xeon).", "rev-vdW-DF2 force constants of an adsorbate by finite differences in the DFT code, 2 runs (74 atoms): 730 to 1,258 s each on 16 vCPUs (Intel Xeon)."]}